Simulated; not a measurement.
{"material": "amorphous SiO₂/largely crystalline HfO₂ with an oxide layer of 75% Ba and 25% La", "family": "dipole layers between amorphous silica and largely crystalline hafnia", "design": {"dopant": "Ba", "codopant": "La", "share": 25}, "added_cations_1e14_per_cm2": {"Ba": 5.44, "La": 1.81}, "method": "Learned potentials made this structure. NEP89 quenched the two films, and PET-MAD relaxed them, and then, with every mass set to 25 u, melted the middle of the stack at 5000 K, held it at 3200 K for 4.5 ps, cooled it to 1400 K in 9 ps and then to 100 K, and relaxed it. r²SCAN at 500 eV (PAW, Γ point, dipole correction) then relaxed it for up to 12 steps, towards 0.12 eV/Å. Atoms tagged 0 stayed where the potentials put them, and those tagged 2 moved as one body. The undoped stacks' and crystalline oxides' values were calculated beforehand in the DFT code, with the same PAW files. A threshold shift is the vacuum step of a blank, which is the same stack with a layer of HfO₂, less this stack's.", "check_against_measurements": "This method missed its check: for six elements, differences between mean shifts were 0.32 V off, where 0.25 was allowed and predicting no change gives 0.44. That supports a large change's direction, and not its size. The other quantities are unchecked. No measured shift was compared for Ba.", "limits": "There is no silicon channel, gate metal or fixed charge, and the layer was put at the interface by hand. The potentials have no explicit long-range electrostatics. PET-MAD's energies favour large dipoles more than r²SCAN's do, so it probably exaggerates differences between layers. The slab's free faces can set its gap. The melt's height is fixed by an assumed volume for each oxide, which the added thickness mostly repeats.", "note": "This is one small glass. Its step scatters from glass to glass by 0.6 to 1.2 V, depending on the layer, so only the mean of many is a prediction. A state's shares are as the DFT code divides it among the atoms, and another division would give other shares.", "zero_of_the_shifts": "The blank only adds HfO₂ to HfO₂, which should shift nothing, yet its vacuum step lies 0.26 ± 0.05 V from that of the stack with no layer, for an unknown cause. So the zero of these shifts is unsure by about that much, and those from the blank were mostly more negative than the measured ones.", "threshold_shift_of_all_cells_V": {"mean": -1.266, "standard_error": 0.076, "cells": 128, "mean_from_the_stack_with_no_layer": -1.001}, "r2SCAN": {"vacuum_step_hafnia_less_silica_eV": -0.688, "slab_gap_eV": 3.99, "highest_filled_state_shares": {"O": 0.9, "Si": 0.01, "Hf": 0.02, "La": 0.0, "Ba": 0.06}, "lowest_empty_state_shares": {"O": 0.55, "Si": 0.04, "Hf": 0.08, "La": 0.13, "Ba": 0.21}, "threshold_shift_V": -0.281, "largest_force_left_eV_per_angstrom": 0.264, "dopants": {"Ba": {"effective_coordination_number": 5.16, "oxygen_bond_angstrom": 2.652, "share_of_its_oxygens_on_Si": 0.52, "share_of_its_oxygens_on_Hf": 0.52}, "La": {"effective_coordination_number": 5.15, "oxygen_bond_angstrom": 2.375, "share_of_its_oxygens_on_Si": 0.45, "share_of_its_oxygens_on_Hf": 0.64}}, "Si_O_Si_bridges": 43, "oxygens_on_one_Si": 11, "O_O_bonds": 0}, "structure_from_the_learned_potentials": {"cell_angstrom": [10.5, 10.5, 30.0], "elements": "O O O Si O O Si O O Si Si Si O O Si Si O Si O Si O Si Si Si O O Si O Si O O O Si Si O O Si O O Si O O Si O O O O O O O O O O Si O Si Si O O Si O O O O O O O O Si O O O O Hf Hf O O O O O O O O Hf Hf O O Hf O O O Hf O O O O Hf Hf O O O O Hf O Hf O O O Hf O Hf Hf O O O O O Hf Hf Hf O O O Hf Hf O O Hf O Hf O O O Hf O Hf O O O O Hf O Hf O O O O O La O O Ba Ba Ba Ba O O La O Ba Ba", "tags": "01101111001111000100001000001101110101111011110100001100111001111000101021211221222121121211111111222211122221221211122112212211122222112112221111111111111111111", "positions_angstrom": [[9.99, 1.163, 5.561], [6.116, 1.491, 10.647], [2.258, 10.243, 13.775], [6.334, 0.602, 7.351], [10.387, 8.402, 9.498], [7.758, 5.183, 12.942], [9.271, 3.935, 13.562], [0.966, 7.853, 13.635], [8.33, 4.993, 8.053], [7.31, 4.896, 9.317], [10.269, 1.614, 9.396], [4.101, 8.535, 9.955], [4.199, 7.192, 10.85], [0.23, 2.76, 10.486], [10.016, 8.405, 7.941], [2.273, 7.023, 7.171], [2.165, 5.665, 6.273], [0.953, 9.369, 10.226], [5.89, 4.426, 8.637], [10.462, 2.546, 6.35], [2.137, 4.033, 8.342], [7.879, 7.685, 6.127], [2.806, 4.726, 12.677], [8.198, 4.75, 6.436], [9.816, 9.944, 7.44], [5.176, 10.099, 6.799], [4.969, 8.501, 7.021], [7.59, 0.715, 6.332], [4.776, 0.706, 11.325], [7.197, 6.133, 10.423], [8.616, 7.689, 7.565], [3.183, 3.186, 12.873], [9.913, 4.19, 10.64], [10.106, 8.504, 12.921], [2.608, 6.528, 8.696], [8.328, 3.948, 10.244], [9.007, 10.452, 6.115], [7.238, 2.689, 16.587], [2.434, 4.986, 11.042], [7.415, 0.528, 10.198], [3.774, 8.046, 13.347], [3.49, 7.952, 6.576], [7.649, 6.477, 12.019], [0.41, 9.388, 11.756], [8.756, 1.352, 9.778], [2.501, 8.966, 9.923], [8.546, 9.016, 5.364], [10.035, 4.538, 12.198], [6.987, 0.029, 8.716], [0.841, 7.789, 7.22], [8.214, 6.169, 5.594], [1.482, 3.083, 5.989], [6.239, 7.263, 12.56], [2.366, 8.656, 14.053], [6.249, 7.796, 6.283], [5.566, 3.624, 7.238], [1.908, 5.205, 9.496], [7.732, 9.998, 11.339], [0.797, 0.415, 9.755], [2.477, 4.132, 6.757], [10.492, 2.224, 7.932], [5.058, 0.806, 12.918], [4.894, 9.651, 10.809], [4.282, 5.518, 12.823], [1.931, 5.171, 13.951], [5.664, 2.043, 7.551], [4.088, 3.887, 6.61], [4.992, 8.235, 8.609], [4.612, 7.038, 12.384], [6.736, 4.058, 6.19], [0.264, 5.255, 9.723], [9.41, 3.754, 6.006], [3.605, 0.423, 22.622], [1.023, 4.182, 15.573], [2.192, 5.68, 23.107], [8.101, 4.103, 18.87], [10.431, 5.341, 20.494], [8.813, 2.181, 24.587], [8.815, 9.177, 24.588], [2.732, 5.733, 20.853], [1.077, 0.43, 22.822], [6.328, 3.931, 22.822], [0.755, 9.181, 24.634], [9.2, 3.808, 20.566], [10.109, 0.429, 24.214], [10.132, 9.315, 20.352], [1.36, 5.665, 16.926], [2.193, 9.179, 23.108], [9.39, 9.388, 14.053], [8.814, 5.681, 24.589], [2.111, 3.844, 19.009], [9.226, 7.536, 20.419], [7.749, 2.207, 20.977], [0.334, 0.475, 17.184], [7.768, 5.652, 20.95], [2.061, 2.694, 16.359], [3.614, 7.684, 20.469], [6.706, 5.752, 19.196], [8.856, 7.424, 22.63], [3.563, 9.177, 24.58], [8.857, 0.425, 22.631], [0.754, 2.18, 24.635], [1.021, 2.055, 18.117], [4.691, 1.997, 20.284], [6.394, 9.065, 19.053], [6.329, 0.432, 22.822], [3.604, 3.927, 22.624], [1.076, 3.93, 22.819], [4.856, 7.43, 24.209], [10.111, 2.082, 19.803], [7.445, 9.181, 23.115], [2.191, 2.181, 23.107], [7.642, 9.17, 21.008], [6.002, 2.18, 24.636], [5.203, 4.41, 19.443], [10.359, 7.121, 18.805], [10.13, 3.379, 17.097], [4.856, 0.429, 24.208], [10.109, 3.929, 24.213], [8.281, 4.272, 16.746], [2.641, 0.874, 18.618], [1.078, 7.429, 22.821], [6.33, 7.431, 22.824], [3.516, 3.736, 20.45], [4.856, 3.929, 24.208], [6.003, 5.679, 24.636], [2.654, 7.336, 18.77], [8.935, 0.34, 20.499], [2.386, 9.192, 21.014], [7.443, 2.181, 23.114], [3.562, 2.178, 24.578], [3.563, 5.681, 24.579], [0.756, 5.678, 24.634], [10.109, 7.429, 24.213], [2.285, 2.175, 21.072], [1.353, 5.797, 18.984], [3.606, 7.425, 22.623], [7.646, 0.234, 18.916], [0.171, 2.94, 14.042], [8.854, 3.928, 22.631], [7.444, 5.68, 23.116], [6.003, 9.182, 24.635], [3.316, 0.486, 20.445], [7.81, 7.559, 18.963], [3.369, 1.281, 10.874], [2.611, 8.487, 15.642], [8.195, 2.731, 13.569], [6.846, 5.633, 17.164], [6.46, 2.265, 18.913], [5.555, 9.287, 17.293], [5.306, 7.185, 19.435], [3.497, 0.446, 16.182], [9.184, 1.168, 15.446], [5.951, 3.314, 12.676], [0.221, 8.363, 16.734], [4.776, 9.554, 20.162], [9.364, 4.816, 15.009], [1.716, 1.537, 12.382], [8.952, 7.476, 12.262], [6.807, 9.618, 13.501], [4.275, 6.924, 16.777]]}, "structure_after_r2SCAN": {"cell_angstrom": [10.5, 10.5, 30.0], "elements": "O O O Si O O Si O O Si Si Si O O Si Si O Si O Si O Si Si Si O O Si O Si O O O Si Si O O Si O O Si O O Si O O O O O O O O O O Si O Si Si O O Si O O O O O O O O Si O O O O Hf Hf O O O O O O O O Hf Hf O O Hf O O O Hf O O O O Hf Hf O O O O Hf O Hf O O O Hf O Hf Hf O O O O O Hf Hf Hf O O O Hf Hf O O Hf O Hf O O O Hf O Hf O O O O Hf O Hf O O O O O La O O Ba Ba Ba Ba O O La O Ba Ba", "tags": "01101111001111000100001000001101110101111011110100001100111001111000101021211221222121121211111111222211122221221211122112212211122222112112221111111111111111111", "positions_angstrom": [[9.99, 1.163, 5.561], [6.188, 1.435, 10.696], [2.369, 10.232, 13.48], [6.334, 0.602, 7.351], [10.404, 8.425, 9.489], [7.844, 5.199, 12.832], [9.355, 4.071, 13.264], [1.084, 7.853, 13.396], [8.33, 4.993, 8.053], [7.31, 4.896, 9.317], [10.288, 1.595, 9.382], [4.117, 8.533, 9.96], [4.232, 7.152, 10.784], [0.228, 2.793, 10.42], [10.016, 8.405, 7.941], [2.273, 7.023, 7.171], [2.165, 5.665, 6.273], [0.975, 9.401, 10.202], [5.89, 4.426, 8.637], [10.462, 2.546, 6.35], [2.137, 4.033, 8.342], [7.879, 7.685, 6.127], [2.941, 4.724, 12.551], [8.198, 4.75, 6.436], [9.816, 9.944, 7.44], [5.176, 10.099, 6.799], [4.969, 8.501, 7.021], [7.59, 0.715, 6.332], [4.868, 0.649, 11.393], [7.26, 6.165, 10.36], [8.616, 7.689, 7.565], [3.261, 3.188, 12.824], [9.928, 4.235, 10.485], [10.169, 8.516, 12.846], [2.608, 6.528, 8.696], [8.333, 3.918, 10.189], [9.007, 10.452, 6.115], [7.305, 2.866, 16.039], [2.467, 4.952, 10.96], [7.449, 0.444, 10.229], [3.874, 7.963, 13.301], [3.49, 7.952, 6.576], [7.729, 6.513, 11.937], [0.361, 9.505, 11.694], [8.815, 1.243, 9.818], [2.518, 8.957, 9.932], [8.546, 9.016, 5.364], [10.115, 4.766, 11.969], [6.987, 0.029, 8.716], [0.841, 7.789, 7.22], [8.214, 6.169, 5.594], [1.482, 3.083, 5.989], [6.32, 7.257, 12.492], [2.435, 8.668, 13.87], [6.249, 7.796, 6.283], [5.566, 3.624, 7.238], [1.915, 5.215, 9.452], [7.72, 9.91, 11.372], [0.886, 0.443, 9.686], [2.477, 4.132, 6.757], [10.492, 2.224, 7.932], [5.167, 0.734, 12.99], [4.914, 9.598, 10.862], [4.448, 5.454, 12.665], [2.124, 5.328, 13.78], [5.664, 2.043, 7.551], [4.088, 3.887, 6.61], [4.992, 8.235, 8.609], [4.713, 7.004, 12.294], [6.736, 4.058, 6.19], [0.27, 5.284, 9.554], [9.41, 3.754, 6.006], [3.765, 0.525, 22.114], [1.115, 4.265, 15.257], [2.353, 5.781, 22.599], [8.167, 4.218, 18.365], [10.886, 4.809, 19.951], [8.974, 2.283, 24.079], [8.975, 9.279, 24.08], [2.921, 5.831, 20.342], [1.238, 0.532, 22.314], [6.489, 4.033, 22.314], [0.916, 9.282, 24.126], [9.265, 3.865, 20.058], [10.269, 0.531, 23.706], [10.21, 9.464, 19.624], [1.622, 5.741, 16.555], [2.354, 9.281, 22.599], [9.482, 9.339, 14.028], [8.974, 5.783, 24.081], [2.489, 3.903, 18.431], [9.179, 7.767, 19.972], [7.828, 2.274, 20.472], [0.218, 0.736, 16.88], [8.002, 5.832, 20.405], [2.151, 2.727, 15.946], [3.762, 7.796, 19.934], [6.84, 5.907, 18.65], [9.017, 7.526, 22.122], [3.724, 9.279, 24.072], [9.017, 0.527, 22.123], [0.915, 2.282, 24.127], [1.143, 2.181, 17.738], [4.786, 2.057, 19.655], [6.479, 9.203, 18.384], [6.49, 0.534, 22.314], [3.764, 4.029, 22.116], [1.236, 4.031, 22.311], [5.017, 7.531, 23.701], [10.184, 2.116, 19.356], [7.605, 9.282, 22.607], [2.352, 2.282, 22.598], [7.752, 9.282, 20.5], [6.163, 2.282, 24.127], [5.408, 4.539, 19.034], [10.398, 6.927, 18.647], [10.267, 3.58, 16.787], [5.016, 0.53, 23.699], [10.269, 4.031, 23.705], [8.391, 4.414, 16.307], [2.641, 0.797, 18.111], [1.239, 7.531, 22.313], [6.49, 7.533, 22.316], [3.723, 3.817, 19.966], [5.017, 4.031, 23.7], [6.164, 5.781, 24.128], [2.685, 7.478, 18.33], [9.02, 0.494, 19.964], [2.519, 9.28, 20.513], [7.604, 2.283, 22.606], [3.722, 2.28, 24.069], [3.724, 5.783, 24.071], [0.917, 5.78, 24.126], [10.269, 7.531, 23.705], [2.43, 2.269, 20.548], [1.531, 5.764, 18.593], [3.766, 7.527, 22.114], [7.73, 0.36, 18.395], [0.295, 3.072, 13.705], [9.014, 4.03, 22.123], [7.604, 5.782, 22.608], [6.164, 9.284, 24.127], [3.411, 0.563, 19.916], [7.91, 7.735, 18.381], [3.504, 1.28, 10.89], [2.687, 8.635, 15.458], [8.394, 2.781, 13.189], [6.92, 5.749, 16.643], [6.559, 2.386, 18.353], [5.839, 9.551, 16.588], [5.389, 7.309, 18.773], [3.74, 0.612, 15.637], [9.255, 1.227, 15.033], [6.052, 3.259, 12.701], [0.628, 8.792, 17.06], [4.87, 9.656, 19.53], [9.536, 4.956, 14.681], [1.735, 1.591, 12.222], [9.024, 7.492, 12.186], [6.869, 9.459, 13.681], [4.119, 6.701, 16.234]]}, "run_times": ["melt and quench of 2 cells with the learned potential PET-MAD, 64 runs (161 atoms): 2,527 to 5,559 s each on 4 vCPUs (AMD EPYC, Intel Xeon).", "r²SCAN relaxation, 128 runs (161 atoms): 138 to 1,475 s each on 16 vCPUs (AMD EPYC, Intel Xeon).", "HSE06 single point, 4 runs (161 atoms): 414 to 770 s each on 16 vCPUs (AMD EPYC, Intel Xeon)."]}